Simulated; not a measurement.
{"formula": "Mg2Pd4SnBi", "space_group": "R-3m", "property": "Bader charges", "method": {"name": "r²SCAN, with Bader's analysis of the density", "program": "our DFT code", "known_error": "In our tests on over 100 crystals, our DFT code's and VASP's mean charges of an element differed by 0.01 e in the median, and by about 0.3 e at most, in perchlorates, where our DFT code's match a calculation with all the electrons."}, "notes": ["Sites are numbered by element in the order of the structure's list, and are given only where an element's atoms differ by 0.05 e or more.", "A Bader charge is not an oxidation state: in a salt it's usually smaller, and in an alloy it also counts how the atoms share the space.", "Our own script averages the atoms' charges, and gives any maximum of the density on a bond between two like atoms of a non-metal or metalloid to those atoms.", "Electrons between the atoms, as in an electride, count as an atom's unless the density has a maximum there.", "The values leave out spin–orbit coupling."], "values": {"mean_charges_e": {"Mg": 1.61, "Pd": -0.92, "Sn": 0.41, "Bi": 0.04}, "charges_of_unlike_sites_e": {"Pd1": -0.95, "Pd2": -0.89}, "mean_basin_volumes_Å3": {"Mg": 5.8, "Pd": 21.7, "Sn": 18.5, "Bi": 23.7}}, "structure": {"cell": {"a": 4.607, "c": 22.936}, "sites": [["Mg", "6c", 0, 0, 0.2508], ["Pd", "6c", 0, 0, 0.1181], ["Pd", "6c", 0, 0, 0.3704], ["Sn", "3a", 0, 0, 0], ["Bi", "3b", 0, 0, 0.5]], "relaxed_in": "r²SCAN", "starting_structure": "a calculated one from the Alexandria database"}, "ground_state": {"method": "r²SCAN", "program": "our DFT code", "energy_above_hull_meV_per_atom": 43, "magnetic_order": "none"}, "run_times": {"this_property": ["Our DFT code, r²SCAN single point with Bader charges (8 atoms, 784 k-points): 24 s on 4 vCPUs (AMD EPYC)."]}}